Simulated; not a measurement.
{"formula": "ReB2", "space_group": "P6_3/mmc", "property": "the elastic constants, and the bulk, shear and Young's moduli", "method": {"name": "small strains, starting from the crystal as relaxed in vdW-DF3-opt2", "program": "VASP 6.6.1", "run_in": "vdW-DF3-opt2", "as_run": ["VASP strained the relaxed crystal, in vdW-DF3-opt2."], "in_general": "The cell is strained slightly along each independent direction, its atoms are relaxed, and the elastic constants are read from the stresses, in the ground state's own method and magnetic order. The moduli are Hill's means for a dense polycrystal at 0 K. They say how a perfect crystal gives at first, and nothing of when it yields or breaks. Our DFT code, VASP or ABINIT gives the forces and stresses, and our own scripts fit the constants to them. Outside our DFT code they also relax the atoms, and they correct VASP's stress for its cutoff."}, "notes": ["VASP strained the relaxed crystal, in vdW-DF3-opt2."], "structure": {"cell": {"a": 2.902, "c": 7.489}, "sites": [["Re", "2c", "1/3", "2/3", 0.25], ["B", "4f", "1/3", "2/3", 0.5479]], "relaxed_in": "vdW-DF3-opt2", "starting_structure": "a measured one from the Crystallography Open Database"}, "values": {"bulk_modulus_in_GPa": 345, "shear_modulus_in_GPa": 275, "Young's_modulus_in_GPa": 652}, "notes_on_the_results": {"notes": ["Elastic constants in GPa (atoms relaxed under strains of about 2%, x along a and y in the plane of a and b): C₁₁ = 647, C₁₂ = 162, C₁₃ = 127, C₃₃ = 1025, C₄₄ = 263.", "A polycrystal, by Hill's mean: bulk modulus 345 GPa, shear modulus 275 GPa, Young's modulus 652 GPa, Poisson's ratio 0.18."]}, "run_times": {"this_calculation": ["The learned potential PET-OMat, finite-difference Hessian to precondition DFT's relaxation, 4 runs (6 atoms): 9 to 10 s each on 4 vCPUs (AMD EPYC), summing to 38 s.", "VASP, vdW-DF3-opt2 relaxation in a fixed cell for the elastic constants, 4 runs (6 atoms, 4,761 k-points): from 2.3 min (2 steps) to 10 min (3 steps) on 16 vCPUs (AMD EPYC), summing to 24 min.", "Together these used 6.4 vCPU-hours."]}}